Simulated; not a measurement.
{"formula": "Mg8IrIn2", "space_group": "Immm", "property": "Bader charges", "method": {"name": "r²SCAN, with Bader's analysis of the density", "program": "our DFT code", "known_error": "In our tests on over 100 crystals, our DFT code's and VASP's mean charges of an element differed by 0.01 e in the median, and by about 0.3 e at most, in perchlorates, where our DFT code's match a calculation with all the electrons."}, "notes": ["A Bader charge is not an oxidation state: in a salt it's usually smaller, and in an alloy it also counts how the atoms share the space.", "Our own script averages the atoms' charges, and gives any maximum of the density on a bond between two like atoms of a non-metal or metalloid to those atoms.", "Electrons between the atoms, as in an electride, count as an atom's unless the density has a maximum there.", "The values leave out spin–orbit coupling."], "values": {"mean_charges_e": {"Mg": 1.44, "Ir": -5.53, "In": -2.99}, "mean_basin_volumes_Å3": {"Mg": 7.9, "Ir": 62.5, "In": 52.8}}, "structure": {"cell": {"a": 4.729, "b": 6.862, "c": 14.25}, "sites": [["Mg", "4g", 0, 0.228, 0], ["Mg", "4i", 0, 0, 0.176], ["Mg", "8l", 0, 0.2399, 0.3658], ["Ir", "2b", 0, 0.5, 0.5], ["In", "4j", 0.5, 0, 0.319]], "relaxed_in": "r²SCAN", "starting_structure": "a calculated one from the Alexandria database"}, "ground_state": {"method": "r²SCAN", "program": "our DFT code", "energy_above_hull_meV_per_atom": 12, "magnetic_order": "none"}, "run_times": {"this_property": ["Our DFT code, r²SCAN single point with Bader charges (11 atoms, 432 k-points): 13 s on 16 vCPUs (AMD EPYC)."]}}